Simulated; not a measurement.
{"formula": "MnNiRuZn", "space_group": "P4mm", "property": "orbital make-up of the electronic states", "method": {"name": "r²SCAN, with Löwdin's projections of the states", "program": "our DFT code", "known_error": "In our tests on 61 crystals, our DFT code and VASP agreed within 0.05 eV on a centre and 1 point on a share nine times in ten, but another choice of orbitals often changes a share by 10 to 60% of itself, and typically moves a centre by 0.1 eV, or by 0.3 for an early metal's d and 0.7 for a metal's p."}, "notes": ["Our DFT code projects the states on free atoms' orbitals, made orthogonal by Löwdin's method, and our own script averages over energy, so counts and shares are approximate.", "A shell's centre is the mean energy of the middle 80% of its filled states, over all its element's atoms, and its marks are the means around their 10% and 90% points. Its count includes its share of the bonds, so a formally empty shell has one too.", "In our tests against measurement (in arXiv:1505.05245 and arXiv:2007.11150), r²SCAN put the d states of Zn and Cd 1.6 to 3.2 eV too high.", "Energies are from the Fermi level, and states are counted down to −12 eV, or −17 for Zn 3d. A shell may have gaps between its marks, so its centre is a mean and needn't be a level. Weight in a distant band can pull a mark far out, and the centre too.", "Densities of states are of both spins, and are converged to about 5%, except beside narrow peaks and in dips. Those at the Fermi level are averaged over about 0.1 eV, so beside a steep edge they take in its tail.", "The rest of the states lies in shells that aren't named, such as most elements' outer s, or in no orbital, as between the atoms. Most metals' empty p shells aren't projected on, so their neighbours' counts and shares take in part of that weight.", "The remaining notes are on the crystal's structure and ground state.", "r²SCAN can give a metal moments that are too large, or that the real one lacks, and can choose the wrong order."], "structure": {"cell": {"a": 2.93, "c": 5.877}, "sites": [["Mn", "1a", 0, 0, 0], ["Ni", "1b", 0.5, 0.5, 0.243], ["Ru", "1b", 0.5, 0.5, 0.7521], ["Zn", "1a", 0, 0, 0.4764]], "relaxed_in": "r²SCAN", "starting_structure": "a calculated one from the Alexandria database"}, "values": {"filled_shells": {"Mn 3d": {"electrons_per_atom": 5.6, "centre_eV": -2.83, "lower_mark_eV": -4.6, "upper_mark_eV": -1.1}, "Ni 3d": {"electrons_per_atom": 8.9, "centre_eV": -2.14, "lower_mark_eV": -3.8, "upper_mark_eV": -1.1}, "Ru 4d": {"electrons_per_atom": 7.6, "centre_eV": -2.58, "lower_mark_eV": -5.0, "upper_mark_eV": -0.7}, "Zn 3d": {"electrons_per_atom": 10.0, "centre_eV": -7.21, "lower_mark_eV": -7.5, "upper_mark_eV": -6.4}}, "states_at_the_fermi_level_per_eV_per_atom": 0.64, "mean_states_per_eV_per_atom_in_ranges_from_the_fermi_level": {"−1.5 to 0 eV": 1.02, "−0.3 to 0 eV": 0.61, "0 to 0.3 eV": 0.54, "0 to 1.5 eV": 0.58}, "shares_at_the_fermi_level_percent": {"Ru 4d": 49, "Mn 3d": 19, "Ni 3d": 17, "Zn 3d": 1, "the rest": 15}, "states_at_the_fermi_level_per_eV_per_atom_of_its_element": {"Mn 3d": 0.48, "Ni 3d": 0.43, "Ru 4d": 1.25, "Zn 3d": 0.017}}, "ground_state": {"method": "r²SCAN", "program": "our DFT code", "energy_above_hull_meV_per_atom": 47, "magnetic_order": "ferromagnetic"}, "notes_on_the_results": {"notes": ["Within 1.5 eV of the Fermi level the density of states, per eV and atom and averaged over about 0.1 eV, is highest (2.31) at the lower end of that range. Within 1.5 eV of the Fermi level it is lowest (0.43) at +0.70 eV."]}, "run_times": {"this_property": ["Our DFT code, r²SCAN single point with density of states (4 atoms, 864 k-points, 5,324-point k-mesh for the density of states, spin-polarised): 97 s on 4 vCPUs (AMD EPYC)."]}}